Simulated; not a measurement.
{"formula": "RhTaO4", "space_group": "Cmmm", "property": "electric field gradients and quadrupole couplings", "method": {"name": "r²SCAN", "program": "dft", "known_error": "In our tests on 74 crystals, 83 quadrupole couplings of various elements lay typically 10% from the measured ones, and within 25% four times in five, though small ones can be far off."}, "notes": ["The gradients are for atoms at rest. Vzz is the tensor's principal value of largest size. A coupling is the size of eQVzz/h, for the isotope's tabulated quadrupole moment Q (Stone, IAEA, INDC(NDS)-0833, 2021). A site's number counts its element's sites in the structure's order.", "Spin–orbit coupling is left out, which can move the gradients at and beside Ta. In our tests it moved some heavy elements' by next to nothing, and Bi's in Bi₂Se₃ by over half.", "The remaining notes are on the crystal's structure and ground state.", "The ground state's two gaps alone don't show whether spin–orbit coupling has inverted the bands."], "caution": "Some of these results are doubtful; see the notes after them.", "values": {"sites": {"Rh": {"Vzz_1e21_V_per_m2": -2.17, "asymmetry": 1.0}, "Ta": {"Vzz_1e21_V_per_m2": 24.9, "asymmetry": 0.92, "isotope": "181Ta", "quadrupole_coupling_size_MHz": 1912, "highest_NQR_line_MHz": 372}, "O1": {"Vzz_1e21_V_per_m2": -8.33, "asymmetry": 0.38, "Vzz_axis": "along b", "isotope": "17O", "quadrupole_coupling_size_MHz": 5.15, "highest_NQR_line_MHz": 1.51}, "O2": {"Vzz_1e21_V_per_m2": 6.68, "asymmetry": 0.73, "Vzz_axis": "along b (towards a neighbouring Rh)", "isotope": "17O", "quadrupole_coupling_size_MHz": 4.13, "highest_NQR_line_MHz": 1.14}}}, "structure": {"cell": {"a": 6.508, "b": 6.59, "c": 3.12}, "sites": [["Rh", "2a", 0, 0, 0], ["Ta", "2c", 0.5, 0, 0.5], ["O", "4h", 0.1983, 0, 0.5], ["O", "4i", 0, 0.309, 0]], "relaxed_in": "r²SCAN", "starting_structure": "a calculated one from the Materials Project"}, "ground_state": {"method": "r²SCAN", "program": "dft", "energy_above_hull_meV_per_atom": 53, "magnetic_order": "none"}, "notes_on_the_results": {"notes": ["By Löwdin's projections, O1's p orbital along the axis of Vzz holds 1.78 electrons, and the two across it 1.58 each on average; O2's p orbital along the axis of Vzz holds 1.55 electrons, and the two across it 1.70 each on average. These counts move charge from anions to cations, so they compare only between sites with like neighbours, and to about 0.03 electron. In our tests an imbalance of under 0.2 electron followed the gradient poorly.", "At Rh and Ta, a coarser mesh of k-points may change the gradient by up to a quarter, or by 0.04 × 10²¹ V/m² where it is small.", "Where the asymmetry is near 1, Vzz's sign and axis say little.", "The remaining notes are on the crystal's structure and ground state.", "The crystal lies 53 meV per atom above another structure of this formula, one from our own calculations in space group P-42_1m.", "The ground state's bands, in r²SCAN, touch or overlap only slightly, and that functional can close a real gap."]}, "run_times": {"this_property": ["r²SCAN single point with electric field gradients (6 atoms, 5,832 k-points): 20 s on 16 vCPUs (Intel Xeon).", "r²SCAN single point with electric field gradients (6 atoms, 2,744 k-points): 31 s on 4 vCPUs (Intel Xeon).", "r²SCAN single point (6 atoms, 1,296 k-points): 19 s on 4 vCPUs (Intel Xeon).", "Together these used 8.7 vCPU-minutes."]}}